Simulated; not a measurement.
{"formula": "Ta2V2AuC3", "space_group": "P6_3/mmc", "property": "electric field gradients and quadrupole couplings", "method": {"name": "r²SCAN", "program": "dft", "known_error": "These runs use the DFT code's usual PAW data, as the ground state did."}, "notes": ["The gradients are for atoms at rest. Vzz is the tensor's principal value of largest size. A coupling is the size of eQVzz/h, for the isotope's tabulated quadrupole moment Q (Stone, IAEA, INDC(NDS)-0833, 2021). A site's number counts its element's sites in the structure's order.", "Spin–orbit coupling is left out, which can move the gradients at and beside Ta and Au. In our tests it moved some heavy elements' by next to nothing, and Bi's in Bi₂Se₃ by over half.", "The gradients are those of the magnetic state, whose order, uneven filling of the orbitals or slight distortion can give a site a gradient or an asymmetry that the structure's symmetry forbids. Where it makes a site's atoms differ, the largest is given. An NQR line leaves out the hyperfine field of that order, which would split it.", "The remaining notes are on the crystal's structure and ground state.", "r²SCAN can give a metal moments that are too large, or that the real one lacks, and can choose the wrong order."], "caution": "Some of these results are doubtful; see the notes after them.", "structure": {"cell": {"a": 3.062, "c": 23.515}, "sites": [["Ta", "4f", "1/3", "2/3", 0.0572], ["V", "4e", 0, 0, 0.1564], ["Au", "2c", "1/3", "2/3", 0.25], ["C", "2a", 0, 0, 0], ["C", "4f", "1/3", "2/3", 0.6139]], "relaxed_in": "r²SCAN", "starting_structure": "a calculated one, made by putting other elements into a structure from the Materials Project or the Crystallography Open Database and relaxing it with the learned potential PET-OMat"}, "values": {"sites": {"Ta": {"Vzz_1e21_V_per_m2": -2.11, "asymmetry": 0.1, "isotope": "181Ta", "quadrupole_coupling_size_MHz": 162, "highest_NQR_line_MHz": 34.6}, "V": {"Vzz_1e21_V_per_m2": 1.27, "asymmetry": 0.2, "isotope": "51V", "quadrupole_coupling_size_MHz": 1.6, "highest_NQR_line_MHz": 0.341}, "Au": {"Vzz_1e21_V_per_m2": -23.1, "asymmetry": 0.06, "Vzz_axis": "along c", "isotope": "197Au", "quadrupole_coupling_size_MHz": 306, "highest_NQR_line_MHz": 153}, "C1": {"Vzz_1e21_V_per_m2": -0.13, "asymmetry": 0.52}, "C2": {"Vzz_1e21_V_per_m2": 0.19, "asymmetry": 0.57}}}, "ground_state": {"method": "r²SCAN", "program": "dft", "energy_above_hull_meV_per_atom": 40, "magnetic_order": "antiferromagnetic", "kind_of_order_is_decided_in_this_method": false}, "notes_on_the_results": {"notes": ["By Löwdin's projections in the DFT code, Au's d orbitals hold 9.64 electrons, and dxy + dx²−y² − (dxz + dyz)/2 − dz² is +0.05, with z along the axis of Vzz. These counts move charge from anions to cations, so they compare only between sites with like neighbours, and to about 0.03 electron. A positive imbalance makes Vzz more positive, but uneven p orbitals, which aren't counted, often outweigh it.", "The gradient at Au is less sure than the known error says. Those of linear gold(I) were 11 to 38% too small, and those of square-planar gold(III) up to 1.9 mm/s off, most of all where the measured one is near zero.", "At Ta, V, C1 and C2, a coarser mesh of k-points may change the gradient by up to a quarter, or by 0.04 × 10²¹ V/m² where it is small.", "The remaining notes are on the crystal's structure and ground state.", "The magnetic order is undecided, since the lowest states are too close to rank with confidence."]}, "run_times": {"this_property": ["r²SCAN single point with electric field gradients (32 atoms, 280 k-points, spin-polarised): 75 s on 16 vCPUs (Intel Xeon).", "r²SCAN single point with electric field gradients on a coarser k-mesh as a check (32 atoms, 128 k-points, spin-polarised): 1.9 min on 16 vCPUs (Intel Xeon).", "r²SCAN single point (32 atoms, 384 k-points, spin-polarised): 2.2 min on 16 vCPUs (AMD EPYC).", "Together these used 85 vCPU-minutes."]}}